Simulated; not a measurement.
{"series": "Core levels of compounds of Ir, as free molecules", "what_changes": "the ligands", "about": "These values are gathered from the members' own records, and the series may have further members that aren't given here. A pair of members is compared in the methods that have both. The methods disagree on it if two put it in opposite orders, each by more than any stated margin, and it's otherwise too close to tell if one is within that margin. Signs are counted likewise. A percentage is null where the mean size is within the margin. Agreement between methods doesn't show that they're right.", "quantities": [{"quantity": "Ir 4f7/2 binding energy from the vacuum level, in eV", "methods_and_checks": ["Plane-wave PAW DFT in VASP 6.6.1, as the difference of total energies with and without a core hole, corrected on a surface for the hole's periodic images. Each functional takes the same structure, which r²SCAN+rVV10 in our DFT code relaxed, mostly from a learned potential's proposal. Each element's binding energies are tied to one measured line, so the functionals' agreement on their size shows little, and it's their changes between members that test them. The runs have a frozen core, and on our test molecules r²SCAN's 2p shifts of Al, Si, P and S were on average 6 to 7% larger than all-electron PySCF's, by up to 0.6 eV, and some metals' were off by as large a share or more. A small shift whose initial- and final-state parts nearly cancel can be off by a larger one. A member with unlike atoms of an element gives the sort that its note names. Unless the quantity names an element, that atom can be of another element from one member to the next, as the one that binds comes first. Outside metals each face has its own zero, its vacuum level, so a change of binding energy between faces includes that of their potentials, and spectra wouldn't show it as it stands. Members can differ in their site and coverage, and their own records have the known errors."], "members": [{"member": "Ir(MeCp)(chd)", "note": "4f7/2 of Ir bonded to 9 C; its sort is unchecked against measurements", "r²SCAN": 66.66, "HSE06": 66.33, "RPBE": 66.52, "PBEsol": 66.57}, {"member": "Ir(EtCp)(cod)", "note": "4f7/2 of Ir bonded to 9 C; its sort is unchecked against measurements", "r²SCAN": 66.54, "HSE06": 66.2, "RPBE": 66.4, "PBEsol": 66.44}, {"member": "Ir(acac)3", "note": "4f7/2 of Ir bonded to 6 O; its sort is unchecked against measurements", "r²SCAN": 67.27, "HSE06": 67.27, "RPBE": 67.06, "PBEsol": 67.12}], "agreement": {"margin": 0.1, "all methods": {"on_each_member's_sign": {"agree": 3, "disagree": 0}, "on_each_pair's_order": {"agree": 3, "disagree": 0}}, "HSE06 against r²SCAN": {"on_each_member's_sign": {"agree": 3, "disagree": 0}, "on_each_pair's_order": {"agree": 3, "disagree": 0}, "mean_difference": -0.223, "mean_absolute_difference_as_percent_of_the_mean_size": 0.3, "mean_absolute_difference_in_changes_between_members_as_percent_of_their_mean_size": 46.6}, "RPBE against r²SCAN": {"on_each_member's_sign": {"agree": 3, "disagree": 0}, "on_each_pair's_order": {"agree": 3, "disagree": 0}, "mean_difference": -0.163, "mean_absolute_difference_as_percent_of_the_mean_size": 0.2, "mean_absolute_difference_in_changes_between_members_as_percent_of_their_mean_size": 9.6}, "PBEsol against r²SCAN": {"on_each_member's_sign": {"agree": 3, "disagree": 0}, "on_each_pair's_order": {"agree": 3, "disagree": 0}, "mean_difference": -0.113, "mean_absolute_difference_as_percent_of_the_mean_size": 0.2, "mean_absolute_difference_in_changes_between_members_as_percent_of_their_mean_size": 8.2}}}, {"quantity": "C 1s binding energy from the vacuum level, in eV", "methods_and_checks": ["Plane-wave PAW DFT in VASP 6.6.1, as the difference of total energies with and without a core hole, corrected on a surface for the hole's periodic images. Each functional takes the same structure, which r²SCAN+rVV10 in our DFT code relaxed, mostly from a learned potential's proposal. Each element's binding energies are tied to one measured line, so the functionals' agreement on their size shows little, and it's their changes between members that test them. The runs have a frozen core, and on our test molecules r²SCAN's 2p shifts of Al, Si, P and S were on average 6 to 7% larger than all-electron PySCF's, by up to 0.6 eV, and some metals' were off by as large a share or more. A small shift whose initial- and final-state parts nearly cancel can be off by a larger one. A member with unlike atoms of an element gives the sort that its note names. Unless the quantity names an element, that atom can be of another element from one member to the next, as the one that binds comes first. Outside metals each face has its own zero, its vacuum level, so a change of binding energy between faces includes that of their potentials, and spectra wouldn't show it as it stands. Members can differ in their site and coverage, and their own records have the known errors."], "members": [{"member": "Ir(MeCp)(chd)", "note": "1s of C bonded to H, 2 C and Ir; only 2 of the 8 such atoms; its sort is unchecked against measurements", "r²SCAN": 289.94, "HSE06": 290.03, "RPBE": 289.87, "PBEsol": 290.05}, {"member": "Ir(EtCp)(cod)", "note": "1s of C bonded to H, 2 C and Ir; only 2 of the 8 such atoms; its sort is unchecked against measurements", "r²SCAN": 289.95, "HSE06": 290.05, "RPBE": 289.87, "PBEsol": 290.06}, {"member": "Ir(acac)3", "note": "1s of C bonded to 3 H and C; its sort is unchecked against measurements", "r²SCAN": 290.35, "HSE06": 290.42, "RPBE": 290.27, "PBEsol": 290.35}], "agreement": {"margin": 0.1, "all methods": {"on_each_member's_sign": {"agree": 3, "disagree": 0}, "on_each_pair's_order": {"agree": 2, "disagree": 0, "too_close_to_tell": 1}}, "HSE06 against r²SCAN": {"on_each_member's_sign": {"agree": 3, "disagree": 0}, "on_each_pair's_order": {"agree": 2, "disagree": 0, "too_close_to_tell": 1}, "mean_difference": 0.0867, "mean_absolute_difference_as_percent_of_the_mean_size": 0.0, "mean_absolute_difference_in_changes_between_members_as_percent_of_their_mean_size": 7.3}, "RPBE against r²SCAN": {"on_each_member's_sign": {"agree": 3, "disagree": 0}, "on_each_pair's_order": {"agree": 2, "disagree": 0, "too_close_to_tell": 1}, "mean_difference": -0.0767, "mean_absolute_difference_as_percent_of_the_mean_size": 0.0, "mean_absolute_difference_in_changes_between_members_as_percent_of_their_mean_size": 2.4}, "PBEsol against r²SCAN": {"on_each_member's_sign": {"agree": 3, "disagree": 0}, "on_each_pair's_order": {"agree": 2, "disagree": 0, "too_close_to_tell": 1}, "mean_difference": 0.0733, "mean_absolute_difference_as_percent_of_the_mean_size": 0.0, "mean_absolute_difference_in_changes_between_members_as_percent_of_their_mean_size": 26.8}}}]}